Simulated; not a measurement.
{"formula": "La3IrSn3", "space_group": "C2/m", "property": "relaxed structure and formation energy", "method": {"name": "r²SCAN", "program": "dft", "known_error": "On alloys and other crystals with few anions or none in our tests, it missed measured formation enthalpies by 0.05 eV per atom and volumes by 1.5% on average. Its competing phases and elements may have used any of our builds. Put on one zero, their energies agreed within 0.13 meV per atom in nine of ten, but about one magnetic run in fifty ended in another state."}, "notes": ["The values with spin–orbit coupling rest on a further run, with no atom moved and the spins started along c. All the others leave it out.", "The hull is built from a list of measured and predicted phases of these elements, in the same method. Most of those were relaxed by a learned potential and then loosely by DFT, which in a few left the potential's cell as it was.", "In our tests the cohesive energies of 22 transition metals missed by 0.4 eV per atom on average, and a compound carries its elements' errors in proportion.", "The states at the Fermi level are averaged over about 0.1 eV.", "A label such as La1 counts that element's sites, in the structure's order.", "The formation energy is relative to double hcp La, fcc Ir and grey Sn.", "Our list of phases has no other structure of this formula, so none was compared.", "r²SCAN puts grey tin, the reference for Sn, about 0.1 eV per atom too far below white tin, the metal (against the real difference in Mehl et al., arXiv:2010.07168). So a metal's formation energy can be about 0.1 eV too high for each Sn atom, as our fit to measured intermetallics also finds, with a wide scatter. That changes its energy above the hull only where elemental Sn is a competing phase.", "r²SCAN can give a metal moments that are too large, or that the real one lacks, and can choose the wrong order."], "caution": "Some of these results are doubtful; see the notes after them.", "values": {"formation_energy_eV_per_atom": -0.877, "energy_above_hull_meV_per_atom": 27, "cohesive_energy_eV_per_atom": 4.98, "band_gap_eV": 0.0, "states_at_fermi_level_per_eV_per_atom": 0.62, "unenhanced_sommerfeld_coefficient_mJ_per_K2_per_mol_of_atoms": 1.45, "density_g_per_cm3": 7.98, "volume_Å3_per_atom": 28.68, "magnetic_order": "antiferromagnetic", "kind_of_order_is_decided_in_this_method": false, "net_moment_μB_per_formula_unit": 0.0, "formation_energy_with_spin_orbit_eV_per_atom": -0.878, "band_gap_with_spin_orbit_eV": 0.0, "states_at_fermi_level_with_spin_orbit_per_eV_per_atom": 0.61, "dimensions_of_bonding": 3, "is_polar": false, "nearest_neighbours_Å": {"Ir–Sn": 2.71, "Sn–Sn": 2.97, "La–Ir": 3.13, "La–Sn": 3.28}, "neighbours": {"La1": "4 Ir (1 at 3.13, 2 at 3.58 and 1 at 3.72 Å), 7 Sn at 3.30 to 3.66 Å and 4 La (1 at 3.80, 1 at 3.93 and 2 at 3.98 Å)", "La2": "7 Sn at 3.29 to 3.46 Å and 2 La at 3.94 and 4.02 Å", "La3": "2 Ir at 3.16 Å, 6 Sn at 3.28 to 3.45 Å and 4 La (1 at 3.93, 2 at 3.98 and 1 at 4.02 Å)", "Ir": "4 Sn (2 at 2.71, 1 at 2.76 and 1 at 2.88 Å) and 5 La (1 at 3.13, 2 at 3.16 and 2 at 3.58 Å)", "Sn1": "3 Ir (2 at 2.71 and 1 at 2.88 Å), 6 La at 3.28 to 3.66 Å and 3 Sn (2 at 3.51 and 1 at 3.53 Å)", "Sn2": "2 Sn at 2.97 Å (103° apart) and 7 La at 3.29 to 3.46 Å", "Sn3": "1 Ir at 2.76 Å, 1 Sn at 2.97 Å and 7 La at 3.30 to 3.43 Å"}, "lowest_mixture_of_other_formulas": [{"formula": "LaSn", "space_group": "Cmcm", "share_of_atoms": 0.571, "formation_energy_eV_per_atom": -0.919, "structure_is_from": "the Materials Project"}, {"formula": "LaIrSn", "space_group": "P-62m", "share_of_atoms": 0.429, "formation_energy_eV_per_atom": -0.883, "structure_is_from": "the Materials Project"}], "energy_above_that_mixture_meV_per_atom": 27}, "structure": {"cell": {"a": 11.689, "b": 4.666, "c": 15.626, "beta": 109.56}, "sites": [["La", "4i", 0.0203, 0, 0.3843], ["La", "4i", 0.1025, 0, 0.9223], ["La", "4i", 0.2447, 0, 0.2447], ["Ir", "4i", 0.2482, 0, 0.617], ["Sn", "4i", 0.3403, 0, 0.4676], ["Sn", "4i", 0.3839, 0, 0.9224], ["Sn", "4i", 0.4641, 0, 0.7608]], "relaxed_in": "r²SCAN", "before_relaxation": {"source": "a guess, made by putting other elements into a known structure and scaling its cell", "space_group": "C2/m", "cell": {"a": 11.891, "b": 4.656, "c": 15.38, "beta": 109.44}, "sites": [["La", "4i", 0.0305, 0, 0.3847], ["La", "4i", 0.1064, 0, 0.9215], ["La", "4i", 0.2451, 0, 0.2353], ["Ir", "4i", 0.2532, 0, 0.6169], ["Sn", "4i", 0.3387, 0, 0.4635], ["Sn", "4i", 0.3945, 0, 0.9265], ["Sn", "4i", 0.4596, 0, 0.7674]]}}, "notes_on_the_results": {"notes": ["DFT reaches this structure both by itself and after a learned potential has taken the relaxation's first steps. No distortion of lower symmetry was looked for, except any that an order of spins or orbitals brings, so the crystal may be unstable against one.", "The magnetic order is undecided, since the lowest states are too close to rank with confidence."]}, "run_times": {"relaxation_and_ground_state": ["The learned potential PET-MAD, first guess at the structure, which DFT may not use (14 atoms): 18 s on 4 vCPUs (AMD EPYC).", "r²SCAN single point, 2 runs (14 atoms, 25 k-points, spin-polarised): 21 to 23 s each on 4 vCPUs (AMD EPYC).", "r²SCAN single point, 19 runs: from 7 s (14 atoms, 108 k-points, light settings) to 3.4 min (28 atoms, 60 k-points, spin-polarised, light settings) on 16 vCPUs, summing to 24 min.", "r²SCAN relaxation, 2 runs (14 atoms, spin-polarised, 6 steps): 20 s (36 k-points) and 48 s (120 k-points) on 16 vCPUs (AMD EPYC).", "r²SCAN single point with band energies (28 atoms, 150 k-points, bands at 96 k-points, spin-polarised): 1.8 min on 16 vCPUs (AMD EPYC).", "r²SCAN single point with density of states (28 atoms, 48 k-points, 384-point k-mesh for the density of states, spin-polarised): 73 s on 16 vCPUs (AMD EPYC).", "r²SCAN+SOC single point with density of states (28 atoms, 48 k-points, 384-point k-mesh for the density of states): 10 min on 16 vCPUs (Intel Xeon).", "Together these used 10 vCPU-hours."]}}